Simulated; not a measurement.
{"series": "the step X–Y + H₂ → X–H + H–Y (X and Y are the bond's own atoms), at the bonds of one interface in a stack of nitrided SiO₂ on the polar faces of 4H-SiC, at interface 1, the Si face, (0001), of 4H-SiC under nitrided SiO₂", "what_changes": "the bond", "about": "These values are gathered from the members' own records, and the series may have further members that aren't given here. A pair of members is compared in the methods that have both. The methods disagree on it if two put it in opposite orders, each by more than any stated margin, and it's otherwise too close to tell if one is within that margin. Signs are counted likewise. A percentage is null where the mean size is within the margin. Agreement between methods doesn't show that they're right.", "quantities": [{"quantity": "the barrier from the start, in eV", "methods_and_checks": ["Plane-wave PAW DFT, with waves that fade out about a cutoff of 510 eV and end at 561, the one k-point (¼, ¼, ¼) and 0.01 eV of Gaussian smearing. A learned potential proposed each route, and r²SCAN and HSE06 each relaxed its ends and its elastic band, unless a member's note says otherwise. The other hybrids are single points on HSE06's path, and the other functionals on r²SCAN's. Each member has its own lowest route, so the partner atoms can differ, as well as what the series changes. A route has a start and an end. Each is this route's own local minimum, with the reactants or the products side by side, and their lowest form can lie well under it. Against 10 measured activation energies of H₂'s reaction with dangling bonds and of the H's loss, with zero-point terms, HSE06 was 0.35 eV off on average (16% of their size). That missed our marks, but beat predicting no change between like cases. The others' mean misses were: HISS 0.36 eV (17%), r²SCAN 0.39 eV (18%). At the Si and Ge of a channel, its barriers counted from H₂ in the gas were on average 0.33 eV too low (21%), and its energies to free an H atom 0.48 eV too high (18%). Some of the measured barriers count from H₂ dissolved in the oxide, which could move that first error by 0.1 eV (6%) either way. Those are all in Si, SiGe, SiC or SiO₂, and no other material's, passivant's or step's energy was checked."], "members": [{"member": "one of the stack's own Si–N bonds, at Si171–N189, 0.3 Å into the amorphous SiO₂ from interface 1, the Si face, (0001), of 4H-SiC under nitrided SiO₂", "note": "In HSE06 the path passes a well of at least 0.44 eV, so it is more than one step, and only one of its tops was climbed. In r²SCAN the path passes a well of at least 0.34 eV, so it is more than one step, and only one of its tops was climbed.", "HSE06": 1.88, "HISS": 2.08, "r²SCAN": 1.89, "r²SCAN+rVV10": 1.89, "RPBE": 1.65}, {"member": "one of the stack's own Si–N bonds, at Si204–N187, 1.6 Å into the amorphous SiO₂ from interface 1, the Si face, (0001), of 4H-SiC under nitrided SiO₂", "note": "In HSE06 and r²SCAN an atom over 5 Å away moves by over 0.4 Å between the ends, so the energies may include a change in the stack itself.", "HSE06": 2.24, "HISS": 2.34, "r²SCAN": 2.23, "r²SCAN+rVV10": 2.22, "RPBE": 2.4}], "agreement": {"margin": 0.05, "all methods": {"on_each_member's_sign": {"agree": 2, "disagree": 0}, "on_each_pair's_order": {"agree": 1, "disagree": 0}}, "HISS against HSE06": {"on_each_member's_sign": {"agree": 2, "disagree": 0}, "on_each_pair's_order": {"agree": 1, "disagree": 0}, "mean_difference": 0.15, "mean_absolute_difference_as_percent_of_the_mean_size": 7.3, "mean_absolute_difference_in_changes_between_members_as_percent_of_their_mean_size": 27.8}, "r²SCAN against HSE06": {"on_each_member's_sign": {"agree": 2, "disagree": 0}, "on_each_pair's_order": {"agree": 1, "disagree": 0}, "mean_difference": 0.0, "mean_absolute_difference_as_percent_of_the_mean_size": 0.5, "mean_absolute_difference_in_changes_between_members_as_percent_of_their_mean_size": 5.6}, "r²SCAN+rVV10 against HSE06": {"on_each_member's_sign": {"agree": 2, "disagree": 0}, "on_each_pair's_order": {"agree": 1, "disagree": 0}, "mean_difference": -0.005, "mean_absolute_difference_as_percent_of_the_mean_size": 0.7, "mean_absolute_difference_in_changes_between_members_as_percent_of_their_mean_size": 8.3}, "RPBE against HSE06": {"on_each_member's_sign": {"agree": 2, "disagree": 0}, "on_each_pair's_order": {"agree": 1, "disagree": 0}, "mean_difference": -0.035, "mean_absolute_difference_as_percent_of_the_mean_size": 9.5, "mean_absolute_difference_in_changes_between_members_as_percent_of_their_mean_size": 108.3}}}, {"quantity": "the reverse barrier, in eV", "methods_and_checks": ["Plane-wave PAW DFT, with waves that fade out about a cutoff of 510 eV and end at 561, the one k-point (¼, ¼, ¼) and 0.01 eV of Gaussian smearing. A learned potential proposed each route, and r²SCAN and HSE06 each relaxed its ends and its elastic band, unless a member's note says otherwise. The other hybrids are single points on HSE06's path, and the other functionals on r²SCAN's. Each member has its own lowest route, so the partner atoms can differ, as well as what the series changes. A route has a start and an end. Each is this route's own local minimum, with the reactants or the products side by side, and their lowest form can lie well under it. Against 10 measured activation energies of H₂'s reaction with dangling bonds and of the H's loss, with zero-point terms, HSE06 was 0.35 eV off on average (16% of their size). That missed our marks, but beat predicting no change between like cases. The others' mean misses were: HISS 0.36 eV (17%), r²SCAN 0.39 eV (18%). At the Si and Ge of a channel, its barriers counted from H₂ in the gas were on average 0.33 eV too low (21%), and its energies to free an H atom 0.48 eV too high (18%). Some of the measured barriers count from H₂ dissolved in the oxide, which could move that first error by 0.1 eV (6%) either way. Those are all in Si, SiGe, SiC or SiO₂, and no other material's, passivant's or step's energy was checked."], "members": [{"member": "one of the stack's own Si–N bonds, at Si171–N189, 0.3 Å into the amorphous SiO₂ from interface 1, the Si face, (0001), of 4H-SiC under nitrided SiO₂", "note": "In HSE06 the path passes a well of at least 0.44 eV, so it is more than one step, and only one of its tops was climbed. In r²SCAN the path passes a well of at least 0.34 eV, so it is more than one step, and only one of its tops was climbed.", "HSE06": 1.18, "HISS": 1.42, "r²SCAN": 1.14, "r²SCAN+rVV10": 1.12, "RPBE": 0.89}, {"member": "one of the stack's own Si–N bonds, at Si204–N187, 1.6 Å into the amorphous SiO₂ from interface 1, the Si face, (0001), of 4H-SiC under nitrided SiO₂", "note": "In HSE06 and r²SCAN an atom over 5 Å away moves by over 0.4 Å between the ends, so the energies may include a change in the stack itself.", "HSE06": 1.4, "HISS": 1.56, "r²SCAN": 1.34, "r²SCAN+rVV10": 1.33, "RPBE": 1.29}], "agreement": {"margin": 0.05, "all methods": {"on_each_member's_sign": {"agree": 2, "disagree": 0}, "on_each_pair's_order": {"agree": 1, "disagree": 0}}, "HISS against HSE06": {"on_each_member's_sign": {"agree": 2, "disagree": 0}, "on_each_pair's_order": {"agree": 1, "disagree": 0}, "mean_difference": 0.2, "mean_absolute_difference_as_percent_of_the_mean_size": 15.5, "mean_absolute_difference_in_changes_between_members_as_percent_of_their_mean_size": 36.4}, "r²SCAN against HSE06": {"on_each_member's_sign": {"agree": 2, "disagree": 0}, "on_each_pair's_order": {"agree": 1, "disagree": 0}, "mean_difference": -0.05, "mean_absolute_difference_as_percent_of_the_mean_size": 3.9, "mean_absolute_difference_in_changes_between_members_as_percent_of_their_mean_size": 9.1}, "r²SCAN+rVV10 against HSE06": {"on_each_member's_sign": {"agree": 2, "disagree": 0}, "on_each_pair's_order": {"agree": 1, "disagree": 0}, "mean_difference": -0.065, "mean_absolute_difference_as_percent_of_the_mean_size": 5.0, "mean_absolute_difference_in_changes_between_members_as_percent_of_their_mean_size": 4.5}, "RPBE against HSE06": {"on_each_member's_sign": {"agree": 2, "disagree": 0}, "on_each_pair's_order": {"agree": 1, "disagree": 0}, "mean_difference": -0.2, "mean_absolute_difference_as_percent_of_the_mean_size": 15.5, "mean_absolute_difference_in_changes_between_members_as_percent_of_their_mean_size": 81.8}}}, {"quantity": "the reaction energy, in eV", "methods_and_checks": ["Plane-wave PAW DFT, with waves that fade out about a cutoff of 510 eV and end at 561, the one k-point (¼, ¼, ¼) and 0.01 eV of Gaussian smearing. A learned potential proposed each route, and r²SCAN and HSE06 each relaxed its ends and its elastic band, unless a member's note says otherwise. The other hybrids are single points on HSE06's path, and the other functionals on r²SCAN's. Each member has its own lowest route, so the partner atoms can differ, as well as what the series changes. A route has a start and an end. Each is this route's own local minimum, with the reactants or the products side by side, and their lowest form can lie well under it. Against 10 measured activation energies of H₂'s reaction with dangling bonds and of the H's loss, with zero-point terms, HSE06 was 0.35 eV off on average (16% of their size). That missed our marks, but beat predicting no change between like cases. The others' mean misses were: HISS 0.36 eV (17%), r²SCAN 0.39 eV (18%). At the Si and Ge of a channel, its barriers counted from H₂ in the gas were on average 0.33 eV too low (21%), and its energies to free an H atom 0.48 eV too high (18%). Some of the measured barriers count from H₂ dissolved in the oxide, which could move that first error by 0.1 eV (6%) either way. Those are all in Si, SiGe, SiC or SiO₂, and no other material's, passivant's or step's energy was checked."], "members": [{"member": "one of the stack's own Si–N bonds, at Si171–N189, 0.3 Å into the amorphous SiO₂ from interface 1, the Si face, (0001), of 4H-SiC under nitrided SiO₂", "note": "In HSE06 the path passes a well of at least 0.44 eV, so it is more than one step, and only one of its tops was climbed. In r²SCAN the path passes a well of at least 0.34 eV, so it is more than one step, and only one of its tops was climbed.", "HSE06": 0.7, "HISS": 0.66, "r²SCAN": 0.75, "r²SCAN+rVV10": 0.77, "RPBE": 0.76}, {"member": "one of the stack's own Si–N bonds, at Si204–N187, 1.6 Å into the amorphous SiO₂ from interface 1, the Si face, (0001), of 4H-SiC under nitrided SiO₂", "note": "In HSE06 and r²SCAN an atom over 5 Å away moves by over 0.4 Å between the ends, so the energies may include a change in the stack itself.", "HSE06": 0.84, "HISS": 0.78, "r²SCAN": 0.89, "r²SCAN+rVV10": 0.89, "RPBE": 1.11}], "agreement": {"margin": 0.05, "all methods": {"on_each_member's_sign": {"agree": 2, "disagree": 0}, "on_each_pair's_order": {"agree": 1, "disagree": 0}}, "HISS against HSE06": {"on_each_member's_sign": {"agree": 2, "disagree": 0}, "on_each_pair's_order": {"agree": 1, "disagree": 0}, "mean_difference": -0.05, "mean_absolute_difference_as_percent_of_the_mean_size": 6.5, "mean_absolute_difference_in_changes_between_members_as_percent_of_their_mean_size": 14.3}, "r²SCAN against HSE06": {"on_each_member's_sign": {"agree": 2, "disagree": 0}, "on_each_pair's_order": {"agree": 1, "disagree": 0}, "mean_difference": 0.05, "mean_absolute_difference_as_percent_of_the_mean_size": 6.5, "mean_absolute_difference_in_changes_between_members_as_percent_of_their_mean_size": 0.0}, "r²SCAN+rVV10 against HSE06": {"on_each_member's_sign": {"agree": 2, "disagree": 0}, "on_each_pair's_order": {"agree": 1, "disagree": 0}, "mean_difference": 0.06, "mean_absolute_difference_as_percent_of_the_mean_size": 7.8, "mean_absolute_difference_in_changes_between_members_as_percent_of_their_mean_size": 14.3}, "RPBE against HSE06": {"on_each_member's_sign": {"agree": 2, "disagree": 0}, "on_each_pair's_order": {"agree": 1, "disagree": 0}, "mean_difference": 0.165, "mean_absolute_difference_as_percent_of_the_mean_size": 21.4, "mean_absolute_difference_in_changes_between_members_as_percent_of_their_mean_size": 150.0}}}, {"quantity": "the top's height over the separated reactants, with the site neutral, any molecule in the gas and any carrier at the band edge of 4H-SiC, in eV", "methods_and_checks": ["Plane-wave PAW DFT, with waves that fade out about a cutoff of 510 eV and end at 561, the one k-point (¼, ¼, ¼) and 0.01 eV of Gaussian smearing. A learned potential proposed each route, and r²SCAN and HSE06 each relaxed its ends and its elastic band, unless a member's note says otherwise. The other hybrids are single points on HSE06's path, and the other functionals on r²SCAN's. Each member has its own lowest route, so the partner atoms can differ, as well as what the series changes. A route has a start and an end. Each is this route's own local minimum, with the reactants or the products side by side, and their lowest form can lie well under it. Against 10 measured activation energies of H₂'s reaction with dangling bonds and of the H's loss, with zero-point terms, HSE06 was 0.35 eV off on average (16% of their size). That missed our marks, but beat predicting no change between like cases. The others' mean misses were: HISS 0.36 eV (17%), r²SCAN 0.39 eV (18%). At the Si and Ge of a channel, its barriers counted from H₂ in the gas were on average 0.33 eV too low (21%), and its energies to free an H atom 0.48 eV too high (18%). Some of the measured barriers count from H₂ dissolved in the oxide, which could move that first error by 0.1 eV (6%) either way. Those are all in Si, SiGe, SiC or SiO₂, and no other material's, passivant's or step's energy was checked."], "members": [{"member": "one of the stack's own Si–N bonds, at Si171–N189, 0.3 Å into the amorphous SiO₂ from interface 1, the Si face, (0001), of 4H-SiC under nitrided SiO₂", "note": "In HSE06 the path passes a well of at least 0.44 eV, so it is more than one step, and only one of its tops was climbed. In r²SCAN the path passes a well of at least 0.34 eV, so it is more than one step, and only one of its tops was climbed.", "HSE06": 2.47, "HISS": 2.59, "r²SCAN": 2.47, "r²SCAN+rVV10": 2.37, "RPBE": 2.63}, {"member": "one of the stack's own Si–N bonds, at Si204–N187, 1.6 Å into the amorphous SiO₂ from interface 1, the Si face, (0001), of 4H-SiC under nitrided SiO₂", "note": "In HSE06 and r²SCAN an atom over 5 Å away moves by over 0.4 Å between the ends, so the energies may include a change in the stack itself.", "HSE06": 2.29, "HISS": 2.37, "r²SCAN": 2.23, "r²SCAN+rVV10": 2.13, "RPBE": 2.57}], "agreement": {"margin": 0.05, "all methods": {"on_each_member's_sign": {"agree": 2, "disagree": 0}, "on_each_pair's_order": {"agree": 1, "disagree": 0}}, "HISS against HSE06": {"on_each_member's_sign": {"agree": 2, "disagree": 0}, "on_each_pair's_order": {"agree": 1, "disagree": 0}, "mean_difference": 0.1, "mean_absolute_difference_as_percent_of_the_mean_size": 4.2, "mean_absolute_difference_in_changes_between_members_as_percent_of_their_mean_size": 22.2}, "r²SCAN against HSE06": {"on_each_member's_sign": {"agree": 2, "disagree": 0}, "on_each_pair's_order": {"agree": 1, "disagree": 0}, "mean_difference": -0.03, "mean_absolute_difference_as_percent_of_the_mean_size": 1.3, "mean_absolute_difference_in_changes_between_members_as_percent_of_their_mean_size": 33.3}, "r²SCAN+rVV10 against HSE06": {"on_each_member's_sign": {"agree": 2, "disagree": 0}, "on_each_pair's_order": {"agree": 1, "disagree": 0}, "mean_difference": -0.13, "mean_absolute_difference_as_percent_of_the_mean_size": 5.5, "mean_absolute_difference_in_changes_between_members_as_percent_of_their_mean_size": 33.3}, "RPBE against HSE06": {"on_each_member's_sign": {"agree": 2, "disagree": 0}, "on_each_pair's_order": {"agree": 1, "disagree": 0}, "mean_difference": 0.22, "mean_absolute_difference_as_percent_of_the_mean_size": 9.2, "mean_absolute_difference_in_changes_between_members_as_percent_of_their_mean_size": 66.7}}}]}